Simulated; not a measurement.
{"formula": "Fr2NaMoBr6", "space_group": "Fm-3m", "property": "band gap", "method": {"name": "HSE06, without phonons or spin–orbit coupling", "program": "dft", "known_error": "In our one test on a magnet of a 4d or 5d metal HSE06's gap was about 2 eV wider than the measured one, and in 44 magnetic insulators of 3d metals it missed by 0.7 eV on average."}, "notes": ["Whether the gap is direct is judged in the zone of the magnetic cell, which is twice as large as the crystal's primitive cell and folds its bands.", "Excitations within a partly filled d shell can absorb light far below this gap.", "Spin–orbit coupling, which is left out, may change this gap.", "An atomic sphere holds only a third to three quarters of a 4d or 5d ion's spin.", "The remaining notes are on the crystal's structure and ground state.", "Nearly all the compounds of Fr from which the hull is built are copies of like elements' compounds, so a missing competing phase is likelier than usual.", "r²SCAN+U+rVV10 can choose the wrong magnetic order, or give one to a crystal that really has none."], "caution": "The crystal's structure or ground state is in some doubt; see the notes after the results.", "structure": {"cell": {"a": 10.996}, "sites": [["Fr", "8c", 0.25, 0.25, 0.25], ["Na", "4a", 0, 0, 0], ["Mo", "4b", 0.5, 0.5, 0.5], ["Br", "24e", 0.2615, 0, 0]], "relaxed_in": "r²SCAN+U+rVV10 (U = 2.7 eV on Mo)", "starting_structure": "a guess, made by putting other elements into another crystal's structure, with its cell estimated from like compounds, by learned potentials and a fit to DFT's volumes"}, "values": {"band_gap_eV": 3.09, "gap_type": "direct", "least_direct_gap_eV": 3.09, "band_gap_with_spin_orbit_eV": null, "sizes_of_the_largest_moments_within_atomic_spheres_μB": {"Mo": 2.25}}, "ground_state": {"method": "r²SCAN+U+rVV10", "program": "dft", "energy_above_hull_meV_per_atom": 0, "band_gap_eV": 2.93, "band_gap_with_spin_orbit_eV": 2.9, "magnetic_order": "antiferromagnetic"}, "notes_on_the_results": {"notes": ["HSE06 with spin–orbit coupling isn't set up here for magnets. The change that the coupling makes in r²SCAN+U+rVV10 would leave a gap of 3.06 eV, but what it does to this partly filled shell there needn't hold in HSE06.", "The remaining notes are on the crystal's structure and ground state.", "The gap in r²SCAN+U+rVV10 may be too narrow, but a U on Mo or W can also open a gap in a crystal that is really a metal."]}, "run_times": {"this_property": ["HSE06 single point with band energies (20 atoms, 8 k-points, bands at 1 k-point, spin-polarised): 36 s on 32 vCPUs (Intel Xeon).", "PBEsol+U single point (20 atoms, 4 k-points, spin-polarised): 28 s on 4 vCPUs (Intel Xeon).", "HSE06 single point (20 atoms, 8 k-points, spin-polarised): 30 s on 32 vCPUs (Intel Xeon).", "Together these used 37 vCPU-minutes."]}}